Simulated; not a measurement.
{"material": "amorphous Sc₀.₆Ca₀.₄O₁.₃ on 4H-SiC", "family": "amorphous insulators on GaN and silicon carbide", "design": {"channel": "4H-SiC", "host": "Sc", "guest": "Ca", "share": 0.4, "nitrogen": 0}, "what": "one periodic stack of amorphous Sc₀.₆Ca₀.₄O₁.₃ and 4H-SiC(0001), with two interfaces", "formula": "Ca17Sc26C120H24O68Si120", "method": "Quenched from the melt with the learned potential PET-MAD, and partly relaxed in r²SCAN with the channel's inner planes held. The barriers use this stack's line-up, HSE06 edges for the channel, and dielectric-dependent PBE0 edges for the vibrating glass. The channel is two mirrored halves, whose backs are capped with hydrogen and face each other across a gap.", "check_against_measurements": {"summary": "Barriers for holes were compared with 18 photoemission values from three groups, mostly of simple oxides on GaN. A change of insulator within one group's values was 0.63 eV off, against 1.03 eV for predicting no change, but among the metal oxides alone it was hardly better than predicting no change. Barriers for electrons failed the same check (1.6 eV off, no better than no change), and oxynitrides, the interface's own dipole and the other properties are unchecked.", "properties": {"barrier for holes": {"bar": "missed, with an error in a change of 0.63 eV, where 0.5 was allowed and predicting no change gives 1.03", "least_change_taken_as_resolved": "0.65 eV"}}, "failed": {"barrier for electrons": "an error in a change of 1.63 eV, against a bar of 0.50 and 1.60 for predicting no change"}}, "caveats": ["The hybrid's gaps of these glasses can miss those of real films by about 2 eV either way. Silica's is 9.9 eV against a measured 8.9 (Afanas'ev and Stesmans, 2000), and MgO's barriers on GaN are 2.3 eV for holes and 0.1 for electrons, against a measured 1.2 and 2.8 (Supardan and colleagues, 2019)."], "caution": "Some of these results are doubtful; see the notes after them.", "quench_ps": 13.8, "barriers_ev": {"electrons": 1.113, "holes": 1.404}, "r2scan_gap_at_one_k_point_ev": 1.929, "largest_force_left_ev_angstrom": 0.04, "structure_from_learned_potential": {"lattice_angstrom": [[9.228, 5.328, 0.0], [-9.228, 5.328, 0.0], [0.0, 0.0, 46.702]], "sites_fractional": [["Si", 0.9983, 0.4991, 0.5877], ["Si", 0.1648, 0.834, 0.5874], ["Si", 0.9987, 0.0006, 0.5882], ["Si", 0.1707, 0.3341, 0.5892], ["Si", 0.3309, 0.6694, 0.5867], ["Si", 0.3323, 0.1671, 0.5887], ["Si", 0.502, 0.5029, 0.5807], ["Si", 0.6669, 0.8348, 0.5863], ["Si", 0.4982, 0.9998, 0.5867], ["Si", 0.6678, 0.3322, 0.5867], ["Si", 0.8354, 0.668, 0.5874], ["Si", 0.831, 0.1655, 0.5879], ["C", 0.164, 0.6666, 0.5734], ["C", 0.332, 0.001, 0.5738], ["C", 0.1675, 0.1676, 0.5743], ["C", 0.3336, 0.5025, 0.5735], ["C", 0.4986, 0.8338, 0.573], ["C", 0.4996, 0.333, 0.5737], ["C", 0.6697, 0.6685, 0.5728], ["C", 0.8333, 0.0011, 0.5734], ["C", 0.6651, 0.1656, 0.5731], ["C", 0.8329, 0.5, 0.5734], ["C", 0.9996, 0.8341, 0.5735], ["C", 0.0017, 0.3332, 0.5747], ["Si", 0.1659, 0.6668, 0.5331], ["Si", 0.3326, 0.0, 0.5333], ["Si", 0.1663, 0.1664, 0.5337], ["Si", 0.3326, 0.5002, 0.5325], ["Si", 0.4997, 0.8339, 0.5329], ["Si", 0.4996, 0.3325, 0.5325], ["Si", 0.6678, 0.6674, 0.5322], ["Si", 0.8336, 0.0008, 0.5332], ["Si", 0.6667, 0.1663, 0.533], ["Si", 0.8338, 0.5001, 0.5331], ["Si", 0.0002, 0.8336, 0.5332], ["Si", 0.0002, 0.3329, 0.5338], ["C", 0.1667, 0.5, 0.5195], ["C", 0.3333, 0.8333, 0.5195], ["C", 0.1667, 1.0, 0.5195], ["C", 0.3333, 0.3333, 0.5195], ["C", 0.5, 0.6667, 0.5195], ["C", 0.5, 0.1667, 0.5195], ["C", 0.6667, 0.5, 0.5195], ["C", 0.8333, 0.8333, 0.5195], ["C", 0.6667, 1.0, 0.5195], ["C", 0.8333, 0.3333, 0.5195], ["C", 0.0, 0.6667, 0.5195], ["C", 0.0, 0.1667, 0.5195], ["Si", 0.1667, 0.5, 0.479], ["Si", 0.3333, 0.8333, 0.479], ["Si", 0.1667, 1.0, 0.479], ["Si", 0.3333, 0.3333, 0.479], ["Si", 0.5, 0.6667, 0.479], ["Si", 0.5, 0.1667, 0.479], ["Si", 0.6667, 0.5, 0.479], ["Si", 0.8333, 0.8333, 0.479], ["Si", 0.6667, 1.0, 0.479], ["Si", 0.8333, 0.3333, 0.479], ["Si", 0.0, 0.6667, 0.479], ["Si", 0.0, 0.1667, 0.479], ["C", 0.1667, 0.6667, 0.4655], ["C", 0.3333, 0.0, 0.4655], ["C", 0.1667, 0.1667, 0.4655], ["C", 0.3333, 0.5, 0.4655], ["C", 0.5, 0.8333, 0.4655], ["C", 0.5, 0.3333, 0.4655], ["C", 0.6667, 0.6667, 0.4655], ["C", 0.8333, 0.0, 0.4655], ["C", 0.6667, 0.1667, 0.4655], ["C", 0.8333, 0.5, 0.4655], ["C", 0.0, 0.8333, 0.4655], ["C", 0.0, 0.3333, 0.4655], ["Si", 0.1667, 0.6667, 0.425], ["Si", 0.3333, 0.0, 0.425], ["Si", 0.1667, 0.1667, 0.425], ["Si", 0.3333, 0.5, 0.425], ["Si", 0.5, 0.8333, 0.425], ["Si", 0.5, 0.3333, 0.425], ["Si", 0.6667, 0.6667, 0.425], ["Si", 0.8333, 0.0, 0.425], ["Si", 0.6667, 0.1667, 0.425], ["Si", 0.8333, 0.5, 0.425], ["Si", 0.0, 0.8333, 0.425], ["Si", 0.0, 0.3333, 0.425], ["C", 1.0, 0.5, 0.4117], ["C", 0.1667, 0.8333, 0.4117], ["C", 0.0, 0.0, 0.4117], ["C", 0.1667, 0.3333, 0.4117], ["C", 0.3333, 0.6667, 0.4117], ["C", 0.3333, 0.1667, 0.4117], ["C", 0.5, 0.5, 0.4117], ["C", 0.6667, 0.8333, 0.4117], ["C", 0.5, 1.0, 0.4117], ["C", 0.6667, 0.3333, 0.4117], ["C", 0.8333, 0.6667, 0.4117], ["C", 0.8333, 0.1667, 0.4117], ["Si", 1.0, 0.5, 0.3711], ["Si", 0.1667, 0.8333, 0.3711], ["Si", 0.0, 0.0, 0.3711], ["Si", 0.1667, 0.3333, 0.3711], ["Si", 0.3333, 0.6667, 0.3711], ["Si", 0.3333, 0.1667, 0.3711], ["Si", 0.5, 0.5, 0.3711], ["Si", 0.6667, 0.8333, 0.3711], ["Si", 0.5, 1.0, 0.3711], ["Si", 0.6667, 0.3333, 0.3711], ["Si", 0.8333, 0.6667, 0.3711], ["Si", 0.8333, 0.1667, 0.3711], ["C", 0.1667, 0.6667, 0.3576], ["C", 0.3333, 0.0, 0.3576], ["C", 0.1667, 0.1667, 0.3576], ["C", 0.3333, 0.5, 0.3576], ["C", 0.5, 0.8333, 0.3576], ["C", 0.5, 0.3333, 0.3576], ["C", 0.6667, 0.6667, 0.3576], ["C", 0.8333, 0.0, 0.3576], ["C", 0.6667, 0.1667, 0.3576], ["C", 0.8333, 0.5, 0.3576], ["C", 0.0, 0.8333, 0.3576], ["C", 0.0, 0.3333, 0.3576], ["H", 0.1667, 0.6667, 0.3347], ["H", 0.3333, 0.0, 0.3347], ["H", 0.1667, 0.1667, 0.3347], ["H", 0.3333, 0.5, 0.3347], ["H", 0.5, 0.8333, 0.3347], ["H", 0.5, 0.3333, 0.3347], ["H", 0.6667, 0.6667, 0.3347], ["H", 0.8333, 0.0, 0.3347], ["H", 0.6667, 0.1667, 0.3347], ["H", 0.8333, 0.5, 0.3347], ["H", 0.0, 0.8333, 0.3347], ["H", 0.0, 0.3333, 0.3347], ["Si", 0.0009, 0.5017, 0.0073], ["Si", 0.17, 0.8371, 0.9983], ["Si", 0.0036, 0.0043, 0.9978], ["Si", 0.173, 0.3352, 0.999], ["Si", 0.3365, 0.6668, 0.9991], ["Si", 0.3352, 0.1678, 0.0005], ["Si", 0.5022, 0.5011, 0.9996], ["Si", 0.6641, 0.8308, 0.999], ["Si", 0.5065, 0.0024, 0.9998], ["Si", 0.6609, 0.3302, 0.0007], ["Si", 0.836, 0.6709, 0.9992], ["Si", 0.8346, 0.1738, 0.999], ["C", 0.1688, 0.6696, 0.0127], ["C", 0.3363, 0.0004, 0.0131], ["C", 0.1676, 0.1675, 0.0132], ["C", 0.3356, 0.5011, 0.0134], ["C", 0.5006, 0.8336, 0.0134], ["C", 0.4991, 0.3346, 0.0142], ["C", 0.6693, 0.6678, 0.0134], ["C", 0.8342, 0.0032, 0.0113], ["C", 0.6695, 0.1695, 0.014], ["C", 0.8321, 0.5004, 0.013], ["C", 0.0028, 0.8365, 0.0122], ["C", 0.0042, 0.3353, 0.0132], ["Si", 0.1679, 0.6681, 0.0543], ["Si", 0.3337, 0.0001, 0.0536], ["Si", 0.1668, 0.1666, 0.0536], ["Si", 0.3343, 0.5001, 0.0536], ["Si", 0.5004, 0.8333, 0.0537], ["Si", 0.4993, 0.3333, 0.0541], ["Si", 0.667, 0.6672, 0.0537], ["Si", 0.8332, 0.0002, 0.0529], ["Si", 0.6667, 0.1665, 0.0541], ["Si", 0.8324, 0.5002, 0.0545], ["Si", 0.0006, 0.8348, 0.0532], ["Si", 0.0008, 0.3328, 0.0545], ["C", 0.1667, 0.5, 0.0673], ["C", 0.3333, 0.8333, 0.0673], ["C", 0.1667, 1.0, 0.0673], ["C", 0.3333, 0.3333, 0.0673], ["C", 0.5, 0.6667, 0.0673], ["C", 0.5, 0.1667, 0.0673], ["C", 0.6667, 0.5, 0.0673], ["C", 0.8333, 0.8333, 0.0673], ["C", 0.6667, 1.0, 0.0673], ["C", 0.8333, 0.3333, 0.0673], ["C", 0.0, 0.6667, 0.0673], ["C", 0.0, 0.1667, 0.0673], ["Si", 0.1667, 0.5, 0.1078], ["Si", 0.3333, 0.8333, 0.1078], ["Si", 0.1667, 1.0, 0.1078], ["Si", 0.3333, 0.3333, 0.1078], ["Si", 0.5, 0.6667, 0.1078], ["Si", 0.5, 0.1667, 0.1078], ["Si", 0.6667, 0.5, 0.1078], ["Si", 0.8333, 0.8333, 0.1078], ["Si", 0.6667, 1.0, 0.1078], ["Si", 0.8333, 0.3333, 0.1078], ["Si", 0.0, 0.6667, 0.1078], ["Si", 0.0, 0.1667, 0.1078], ["C", 0.1667, 0.6667, 0.1213], ["C", 0.3333, 0.0, 0.1213], ["C", 0.1667, 0.1667, 0.1213], ["C", 0.3333, 0.5, 0.1213], ["C", 0.5, 0.8333, 0.1213], ["C", 0.5, 0.3333, 0.1213], ["C", 0.6667, 0.6667, 0.1213], ["C", 0.8333, 0.0, 0.1213], ["C", 0.6667, 0.1667, 0.1213], ["C", 0.8333, 0.5, 0.1213], ["C", 0.0, 0.8333, 0.1213], ["C", 0.0, 0.3333, 0.1213], ["Si", 0.1667, 0.6667, 0.1618], ["Si", 0.3333, 0.0, 0.1618], ["Si", 0.1667, 0.1667, 0.1618], ["Si", 0.3333, 0.5, 0.1618], ["Si", 0.5, 0.8333, 0.1618], ["Si", 0.5, 0.3333, 0.1618], ["Si", 0.6667, 0.6667, 0.1618], ["Si", 0.8333, 0.0, 0.1618], ["Si", 0.6667, 0.1667, 0.1618], ["Si", 0.8333, 0.5, 0.1618], ["Si", 0.0, 0.8333, 0.1618], ["Si", 0.0, 0.3333, 0.1618], ["C", 1.0, 0.5, 0.1751], ["C", 0.1667, 0.8333, 0.1751], ["C", 0.0, 0.0, 0.1751], ["C", 0.1667, 0.3333, 0.1751], ["C", 0.3333, 0.6667, 0.1751], ["C", 0.3333, 0.1667, 0.1751], ["C", 0.5, 0.5, 0.1751], ["C", 0.6667, 0.8333, 0.1751], ["C", 0.5, 1.0, 0.1751], ["C", 0.6667, 0.3333, 0.1751], ["C", 0.8333, 0.6667, 0.1751], ["C", 0.8333, 0.1667, 0.1751], ["Si", 1.0, 0.5, 0.2157], ["Si", 0.1667, 0.8333, 0.2157], ["Si", 0.0, 0.0, 0.2157], ["Si", 0.1667, 0.3333, 0.2157], ["Si", 0.3333, 0.6667, 0.2157], ["Si", 0.3333, 0.1667, 0.2157], ["Si", 0.5, 0.5, 0.2157], ["Si", 0.6667, 0.8333, 0.2157], ["Si", 0.5, 1.0, 0.2157], ["Si", 0.6667, 0.3333, 0.2157], ["Si", 0.8333, 0.6667, 0.2157], ["Si", 0.8333, 0.1667, 0.2157], ["C", 0.1667, 0.6667, 0.2292], ["C", 0.3333, 0.0, 0.2292], ["C", 0.1667, 0.1667, 0.2292], ["C", 0.3333, 0.5, 0.2292], ["C", 0.5, 0.8333, 0.2292], ["C", 0.5, 0.3333, 0.2292], ["C", 0.6667, 0.6667, 0.2292], ["C", 0.8333, 0.0, 0.2292], ["C", 0.6667, 0.1667, 0.2292], ["C", 0.8333, 0.5, 0.2292], ["C", 0.0, 0.8333, 0.2292], ["C", 0.0, 0.3333, 0.2292], ["H", 0.1667, 0.6667, 0.2521], ["H", 0.3333, 0.0, 0.2521], ["H", 0.1667, 0.1667, 0.2521], ["H", 0.3333, 0.5, 0.2521], ["H", 0.5, 0.8333, 0.2521], ["H", 0.5, 0.3333, 0.2521], ["H", 0.6667, 0.6667, 0.2521], ["H", 0.8333, 0.0, 0.2521], ["H", 0.6667, 0.1667, 0.2521], ["H", 0.8333, 0.5, 0.2521], ["H", 0.0, 0.8333, 0.2521], ["H", 0.0, 0.3333, 0.2521], ["O", 0.8216, 0.4336, 0.9237], ["Sc", 0.6935, 0.7736, 0.8839], ["O", 0.82, 0.1661, 0.6224], ["O", 0.0968, 0.2957, 0.8508], ["Sc", 0.6613, 0.1623, 0.6497], ["O", 0.8752, 0.7729, 0.792], ["O", 0.3343, 0.1642, 0.9654], ["O", 0.328, 0.8146, 0.6731], ["O", 0.1608, 0.9787, 0.6737], ["O", 0.6293, 0.6526, 0.7507], ["O", 0.3578, 0.32, 0.9044], ["Sc", 0.5825, 0.8061, 0.7605], ["O", 0.7333, 0.9423, 0.7896], ["O", 0.8842, 0.9206, 0.8999], ["Sc", 0.8011, 0.8774, 0.8234], ["Sc", 0.2932, 0.0623, 0.7595], ["O", 0.8348, 0.6682, 0.6222], ["O", 0.2627, 0.3872, 0.7956], ["O", 0.657, 0.8195, 0.6203], ["Ca", 0.0083, 0.3029, 0.6532], ["O", 0.8417, 0.844, 0.6839], ["O", 0.8384, 0.6653, 0.9642], ["O", 0.1326, 0.5115, 0.6781], ["Ca", 0.3995, 0.4359, 0.7554], ["O", 0.4087, 0.7233, 0.729], ["O", 0.347, 0.1745, 0.6234], ["Ca", 0.9426, 0.9681, 0.7642], ["Ca", 0.255, 0.7368, 0.7642], ["Sc", 0.2091, 0.1999, 0.9341], ["O", 0.1707, 0.3302, 0.9643], ["Sc", 0.8047, 0.0015, 0.6948], ["O", 0.1382, 0.6884, 0.8059], ["Ca", 0.5127, 0.9321, 0.818], ["Sc", 0.6083, 0.0475, 0.8782], ["O", 0.3878, 0.2388, 0.7387], ["Ca", 0.0024, 0.8371, 0.9316], ["O", 0.179, 0.8401, 0.9633], ["O", 0.7249, 0.9694, 0.8552], ["Sc", 0.4809, 0.9277, 0.7061], ["Sc", 0.1764, 0.2076, 0.8201], ["O", 0.3366, 0.6616, 0.9648], ["Sc", 0.3597, 0.7209, 0.8823], ["O", 0.6465, 0.3287, 0.9662], ["Sc", 0.485, 0.6551, 0.9386], ["Sc", 0.9393, 0.1073, 0.8745], ["O", 0.7872, 0.1445, 0.9035], ["Sc", 0.2495, 0.3953, 0.8832], ["O", 0.494, 0.9963, 0.6221], ["O", 0.3431, 0.413, 0.7033], ["O", 0.1512, 0.0613, 0.7896], ["Ca", 0.4173, 0.4203, 0.65], ["O", 0.9945, 0.5026, 0.6228], ["O", 0.9943, 0.9942, 0.6224], ["O", 0.4336, 0.7201, 0.7915], ["Sc", 0.705, 0.2267, 0.9344], ["Ca", 0.378, 0.147, 0.8792], ["Ca", 0.1867, 0.1674, 0.7033], ["O", 0.5177, 0.1162, 0.9115], ["O", 0.5925, 0.1682, 0.8459], ["Ca", 0.9422, 0.4817, 0.7092], ["O", 0.5234, 0.0184, 0.9651], ["O", 0.8428, 0.201, 0.9642], ["O", 0.394, 0.8983, 0.8632], ["Sc", 0.5186, 0.2372, 0.8147], ["O", 0.753, 0.4923, 0.7313], ["O", 0.8013, 0.3306, 0.6728], ["Ca", 0.5753, 0.3045, 0.7076], ["O", 0.3353, 0.9387, 0.7311], ["Sc", 0.3265, 0.0095, 0.6497], ["O", 0.987, 0.1783, 0.6941], ["Ca", 0.6635, 0.6366, 0.7011], ["O", 0.0011, 0.0103, 0.8403], ["O", 0.2131, 0.0217, 0.9155], ["O", 0.0998, 0.973, 0.7331], ["Sc", 0.1338, 0.8371, 0.7096], ["Ca", 0.194, 0.5273, 0.8194], ["Sc", 0.3567, 0.0137, 0.9426], ["O", 0.0775, 0.6708, 0.7337], ["O", 0.165, 0.8357, 0.6228], ["Ca", 0.052, 0.4104, 0.9348], ["O", 0.3701, 0.2621, 0.8376], ["Ca", 0.0823, 0.8492, 0.8173], ["O", 0.3586, 0.5781, 0.8555], ["Sc", 0.9676, 0.8476, 0.6519], ["O", 0.2597, 0.5527, 0.9099], ["O", 0.6503, 0.8173, 0.9642], ["Sc", 0.7988, 0.4951, 0.6496], ["Sc", 0.5076, 0.8098, 0.6455], ["O", 0.6919, 0.6962, 0.8453], ["O", 0.6001, 0.4315, 0.7935], ["O", 0.9835, 0.6689, 0.6719], ["Sc", 0.6884, 0.5045, 0.9395], ["O", 0.5432, 0.8148, 0.9045], ["O", 0.1948, 0.3472, 0.6233], ["Sc", 0.1505, 0.6594, 0.6497], ["O", 0.009, 0.0097, 0.9625], ["O", 0.6384, 0.6229, 0.9141], ["Ca", 0.4921, 0.53, 0.823], ["O", 0.6711, 0.9639, 0.7281], ["Sc", 0.323, 0.5828, 0.6968], ["Ca", 0.8158, 0.0052, 0.938], ["O", 0.5114, 0.5063, 0.9646], ["O", 0.6396, 0.9823, 0.6712], ["O", 0.0756, 0.2371, 0.9082], ["O", 0.6252, 0.4635, 0.6704], ["O", 0.4877, 0.1139, 0.6778], ["O", 0.3229, 0.6726, 0.6214], ["Sc", 0.7553, 0.5826, 0.7689], ["O", 0.6684, 0.3283, 0.6213], ["O", 0.426, 0.056, 0.7916], ["O", 0.4876, 0.6498, 0.6698]]}, "structure_after_r2scan": {"lattice_angstrom": [[9.228, 5.328, 0.0], [-9.228, 5.328, 0.0], [0.0, 0.0, 46.702]], "sites_fractional": [["Si", 0.9963, 0.497, 0.5873], ["Si", 0.164, 0.8333, 0.5873], ["Si", 0.9978, 0.9995, 0.5885], ["Si", 0.1713, 0.3325, 0.5885], ["Si", 0.33, 0.6692, 0.5861], ["Si", 0.3308, 0.1654, 0.5889], ["Si", 0.5009, 0.5019, 0.5785], ["Si", 0.6652, 0.8327, 0.5866], ["Si", 0.4974, 0.9988, 0.5868], ["Si", 0.668, 0.3328, 0.5874], ["Si", 0.8349, 0.6662, 0.5878], ["Si", 0.8293, 0.1635, 0.5877], ["C", 0.1626, 0.6655, 0.5733], ["C", 0.3317, 0.0002, 0.574], ["C", 0.1665, 0.1656, 0.5742], ["C", 0.3332, 0.5021, 0.5732], ["C", 0.4985, 0.8334, 0.573], ["C", 0.499, 0.3324, 0.5742], ["C", 0.6693, 0.6674, 0.5729], ["C", 0.8321, 0.9992, 0.5737], ["C", 0.6642, 0.1658, 0.5734], ["C", 0.8316, 0.4991, 0.5735], ["C", 0.9984, 0.8332, 0.5738], ["C", 0.0011, 0.3315, 0.5748], ["Si", 0.1655, 0.6668, 0.5331], ["Si", 0.3323, 0.9997, 0.5334], ["Si", 0.1659, 0.1656, 0.5337], ["Si", 0.3325, 0.5002, 0.5321], ["Si", 0.4998, 0.8342, 0.5329], ["Si", 0.4996, 0.3322, 0.5325], ["Si", 0.6682, 0.6675, 0.5321], ["Si", 0.8333, 0.0004, 0.5334], ["Si", 0.6666, 0.1664, 0.5332], ["Si", 0.8336, 0.4999, 0.5332], ["Si", 1.0, 0.8332, 0.5335], ["Si", 1.0, 0.3323, 0.5338], ["C", 0.1667, 0.5, 0.5195], ["C", 0.3333, 0.8333, 0.5195], ["C", 0.1667, 1.0, 0.5195], ["C", 0.3333, 0.3333, 0.5195], ["C", 0.5, 0.6667, 0.5195], ["C", 0.5, 0.1667, 0.5195], ["C", 0.6667, 0.5, 0.5195], ["C", 0.8333, 0.8333, 0.5195], ["C", 0.6667, 1.0, 0.5195], ["C", 0.8333, 0.3333, 0.5195], ["C", 0.0, 0.6667, 0.5195], ["C", 0.0, 0.1667, 0.5195], ["Si", 0.1667, 0.5, 0.479], ["Si", 0.3333, 0.8333, 0.479], ["Si", 0.1667, 1.0, 0.479], ["Si", 0.3333, 0.3333, 0.479], ["Si", 0.5, 0.6667, 0.479], ["Si", 0.5, 0.1667, 0.479], ["Si", 0.6667, 0.5, 0.479], ["Si", 0.8333, 0.8333, 0.479], ["Si", 0.6667, 1.0, 0.479], ["Si", 0.8333, 0.3333, 0.479], ["Si", 0.0, 0.6667, 0.479], ["Si", 0.0, 0.1667, 0.479], ["C", 0.1667, 0.6667, 0.4655], ["C", 0.3333, 0.0, 0.4655], ["C", 0.1667, 0.1667, 0.4655], ["C", 0.3333, 0.5, 0.4655], ["C", 0.5, 0.8333, 0.4655], ["C", 0.5, 0.3333, 0.4655], ["C", 0.6667, 0.6667, 0.4655], ["C", 0.8333, 0.0, 0.4655], ["C", 0.6667, 0.1667, 0.4655], ["C", 0.8333, 0.5, 0.4655], ["C", 0.0, 0.8333, 0.4655], ["C", 0.0, 0.3333, 0.4655], ["Si", 0.1667, 0.6667, 0.425], ["Si", 0.3333, 0.0, 0.425], ["Si", 0.1667, 0.1667, 0.425], ["Si", 0.3333, 0.5, 0.425], ["Si", 0.5, 0.8333, 0.425], ["Si", 0.5, 0.3333, 0.425], ["Si", 0.6667, 0.6667, 0.425], ["Si", 0.8333, 0.0, 0.425], ["Si", 0.6667, 0.1667, 0.425], ["Si", 0.8333, 0.5, 0.425], ["Si", 0.0, 0.8333, 0.425], ["Si", 0.0, 0.3333, 0.425], ["C", 1.0, 0.5, 0.4117], ["C", 0.1667, 0.8333, 0.4117], ["C", 0.0, 0.0, 0.4117], ["C", 0.1667, 0.3333, 0.4117], ["C", 0.3333, 0.6667, 0.4117], ["C", 0.3333, 0.1667, 0.4117], ["C", 0.5, 0.5, 0.4117], ["C", 0.6667, 0.8333, 0.4117], ["C", 0.5, 1.0, 0.4117], ["C", 0.6667, 0.3333, 0.4117], ["C", 0.8333, 0.6667, 0.4117], ["C", 0.8333, 0.1667, 0.4117], ["Si", 1.0, 0.5, 0.3711], ["Si", 0.1667, 0.8333, 0.3711], ["Si", 0.0, 0.0, 0.3711], ["Si", 0.1667, 0.3333, 0.3711], ["Si", 0.3333, 0.6667, 0.3711], ["Si", 0.3333, 0.1667, 0.3711], ["Si", 0.5, 0.5, 0.3711], ["Si", 0.6667, 0.8333, 0.3711], ["Si", 0.5, 1.0, 0.3711], ["Si", 0.6667, 0.3333, 0.3711], ["Si", 0.8333, 0.6667, 0.3711], ["Si", 0.8333, 0.1667, 0.3711], ["C", 0.1667, 0.6667, 0.3576], ["C", 0.3333, 0.0, 0.3576], ["C", 0.1667, 0.1667, 0.3576], ["C", 0.3333, 0.5, 0.3576], ["C", 0.5, 0.8333, 0.3576], ["C", 0.5, 0.3333, 0.3576], ["C", 0.6667, 0.6667, 0.3576], ["C", 0.8333, 0.0, 0.3576], ["C", 0.6667, 0.1667, 0.3576], ["C", 0.8333, 0.5, 0.3576], ["C", 0.0, 0.8333, 0.3576], ["C", 0.0, 0.3333, 0.3576], ["H", 0.1667, 0.6667, 0.3347], ["H", 0.3333, 0.0, 0.3347], ["H", 0.1667, 0.1667, 0.3347], ["H", 0.3333, 0.5, 0.3347], ["H", 0.5, 0.8333, 0.3347], ["H", 0.5, 0.3333, 0.3347], ["H", 0.6667, 0.6667, 0.3347], ["H", 0.8333, 0.0, 0.3347], ["H", 0.6667, 0.1667, 0.3347], ["H", 0.8333, 0.5, 0.3347], ["H", 0.0, 0.8333, 0.3347], ["H", 0.0, 0.3333, 0.3347], ["Si", 0.9998, 0.5003, 0.0078], ["Si", 0.1673, 0.8344, 0.9985], ["Si", 0.0024, 0.0022, 0.998], ["Si", 0.1702, 0.3338, 0.9985], ["Si", 0.3371, 0.6648, 0.9984], ["Si", 0.3335, 0.1667, 0.0002], ["Si", 0.5018, 0.4985, 0.0001], ["Si", 0.6657, 0.8311, 0.9994], ["Si", 0.5036, 0.0009, 0.9997], ["Si", 0.6593, 0.327, 0.0013], ["Si", 0.8351, 0.668, 0.9994], ["Si", 0.8313, 0.1699, 0.9992], ["C", 0.1689, 0.6677, 0.0124], ["C", 0.3342, 0.999, 0.013], ["C", 0.1666, 0.1669, 0.013], ["C", 0.3343, 0.499, 0.0131], ["C", 0.5002, 0.8327, 0.0131], ["C", 0.4979, 0.3323, 0.0145], ["C", 0.6688, 0.6666, 0.0135], ["C", 0.8341, 0.0019, 0.0118], ["C", 0.6673, 0.1664, 0.0143], ["C", 0.831, 0.4983, 0.0134], ["C", 0.0012, 0.8344, 0.0125], ["C", 0.0017, 0.3334, 0.013], ["Si", 0.168, 0.6677, 0.0542], ["Si", 0.3333, 0.9999, 0.0534], ["Si", 0.1669, 0.1667, 0.0534], ["Si", 0.334, 0.4996, 0.0534], ["Si", 0.5002, 0.833, 0.0534], ["Si", 0.4987, 0.3327, 0.0542], ["Si", 0.6671, 0.6671, 0.0536], ["Si", 0.8331, 0.0, 0.053], ["Si", 0.6661, 0.1657, 0.0541], ["Si", 0.8321, 0.4996, 0.0546], ["Si", 0.0003, 0.8344, 0.0532], ["Si", 0.0003, 0.3326, 0.0544], ["C", 0.1667, 0.5, 0.0673], ["C", 0.3333, 0.8333, 0.0673], ["C", 0.1667, 1.0, 0.0673], ["C", 0.3333, 0.3333, 0.0673], ["C", 0.5, 0.6667, 0.0673], ["C", 0.5, 0.1667, 0.0673], ["C", 0.6667, 0.5, 0.0673], ["C", 0.8333, 0.8333, 0.0673], ["C", 0.6667, 1.0, 0.0673], ["C", 0.8333, 0.3333, 0.0673], ["C", 0.0, 0.6667, 0.0673], ["C", 0.0, 0.1667, 0.0673], ["Si", 0.1667, 0.5, 0.1078], ["Si", 0.3333, 0.8333, 0.1078], ["Si", 0.1667, 1.0, 0.1078], ["Si", 0.3333, 0.3333, 0.1078], ["Si", 0.5, 0.6667, 0.1078], ["Si", 0.5, 0.1667, 0.1078], ["Si", 0.6667, 0.5, 0.1078], ["Si", 0.8333, 0.8333, 0.1078], ["Si", 0.6667, 1.0, 0.1078], ["Si", 0.8333, 0.3333, 0.1078], ["Si", 0.0, 0.6667, 0.1078], ["Si", 0.0, 0.1667, 0.1078], ["C", 0.1667, 0.6667, 0.1213], ["C", 0.3333, 0.0, 0.1213], ["C", 0.1667, 0.1667, 0.1213], ["C", 0.3333, 0.5, 0.1213], ["C", 0.5, 0.8333, 0.1213], ["C", 0.5, 0.3333, 0.1213], ["C", 0.6667, 0.6667, 0.1213], ["C", 0.8333, 0.0, 0.1213], ["C", 0.6667, 0.1667, 0.1213], ["C", 0.8333, 0.5, 0.1213], ["C", 0.0, 0.8333, 0.1213], ["C", 0.0, 0.3333, 0.1213], ["Si", 0.1667, 0.6667, 0.1618], ["Si", 0.3333, 0.0, 0.1618], ["Si", 0.1667, 0.1667, 0.1618], ["Si", 0.3333, 0.5, 0.1618], ["Si", 0.5, 0.8333, 0.1618], ["Si", 0.5, 0.3333, 0.1618], ["Si", 0.6667, 0.6667, 0.1618], ["Si", 0.8333, 0.0, 0.1618], ["Si", 0.6667, 0.1667, 0.1618], ["Si", 0.8333, 0.5, 0.1618], ["Si", 0.0, 0.8333, 0.1618], ["Si", 0.0, 0.3333, 0.1618], ["C", 1.0, 0.5, 0.1751], ["C", 0.1667, 0.8333, 0.1751], ["C", 0.0, 0.0, 0.1751], ["C", 0.1667, 0.3333, 0.1751], ["C", 0.3333, 0.6667, 0.1751], ["C", 0.3333, 0.1667, 0.1751], ["C", 0.5, 0.5, 0.1751], ["C", 0.6667, 0.8333, 0.1751], ["C", 0.5, 1.0, 0.1751], ["C", 0.6667, 0.3333, 0.1751], ["C", 0.8333, 0.6667, 0.1751], ["C", 0.8333, 0.1667, 0.1751], ["Si", 1.0, 0.5, 0.2157], ["Si", 0.1667, 0.8333, 0.2157], ["Si", 0.0, 0.0, 0.2157], ["Si", 0.1667, 0.3333, 0.2157], ["Si", 0.3333, 0.6667, 0.2157], ["Si", 0.3333, 0.1667, 0.2157], ["Si", 0.5, 0.5, 0.2157], ["Si", 0.6667, 0.8333, 0.2157], ["Si", 0.5, 1.0, 0.2157], ["Si", 0.6667, 0.3333, 0.2157], ["Si", 0.8333, 0.6667, 0.2157], ["Si", 0.8333, 0.1667, 0.2157], ["C", 0.1667, 0.6667, 0.2292], ["C", 0.3333, 0.0, 0.2292], ["C", 0.1667, 0.1667, 0.2292], ["C", 0.3333, 0.5, 0.2292], ["C", 0.5, 0.8333, 0.2292], ["C", 0.5, 0.3333, 0.2292], ["C", 0.6667, 0.6667, 0.2292], ["C", 0.8333, 0.0, 0.2292], ["C", 0.6667, 0.1667, 0.2292], ["C", 0.8333, 0.5, 0.2292], ["C", 0.0, 0.8333, 0.2292], ["C", 0.0, 0.3333, 0.2292], ["H", 0.1667, 0.6667, 0.2521], ["H", 0.3333, 0.0, 0.2521], ["H", 0.1667, 0.1667, 0.2521], ["H", 0.3333, 0.5, 0.2521], ["H", 0.5, 0.8333, 0.2521], ["H", 0.5, 0.3333, 0.2521], ["H", 0.6667, 0.6667, 0.2521], ["H", 0.8333, 0.0, 0.2521], ["H", 0.6667, 0.1667, 0.2521], ["H", 0.8333, 0.5, 0.2521], ["H", 0.0, 0.8333, 0.2521], ["H", 0.0, 0.3333, 0.2521], ["O", 0.805, 0.41, 0.9233], ["Sc", 0.6764, 0.7529, 0.8831], ["O", 0.8154, 0.1609, 0.6223], ["O", 0.0672, 0.2666, 0.8489], ["Sc", 0.6585, 0.1607, 0.6495], ["O", 0.8772, 0.7277, 0.7943], ["O", 0.3304, 0.1622, 0.9651], ["O", 0.3199, 0.8092, 0.6743], ["O", 0.1626, 0.9725, 0.6745], ["O", 0.6546, 0.6433, 0.7479], ["O", 0.3373, 0.323, 0.904], ["Sc", 0.603, 0.7972, 0.7591], ["O", 0.7645, 0.9228, 0.7857], ["O", 0.8692, 0.9016, 0.8992], ["Sc", 0.7907, 0.8513, 0.8225], ["Sc", 0.2904, 0.0393, 0.7583], ["O", 0.8339, 0.6648, 0.6228], ["O", 0.2315, 0.3663, 0.794], ["O", 0.6527, 0.8127, 0.6205], ["Ca", 0.0095, 0.2908, 0.6503], ["O", 0.8416, 0.8472, 0.6836], ["O", 0.8395, 0.6568, 0.9646], ["O", 0.1277, 0.4948, 0.6729], ["Ca", 0.3922, 0.4198, 0.7555], ["O", 0.4412, 0.7212, 0.7269], ["O", 0.3459, 0.1718, 0.6237], ["Ca", 0.9353, 0.9027, 0.7615], ["Ca", 0.2726, 0.7114, 0.7615], ["Sc", 0.1992, 0.1975, 0.9345], ["O", 0.1606, 0.3281, 0.9639], ["Sc", 0.8103, 0.0077, 0.6941], ["O", 0.1839, 0.6996, 0.8067], ["Ca", 0.425, 0.8582, 0.8185], ["Sc", 0.5895, 0.0339, 0.8766], ["O", 0.3805, 0.2208, 0.7379], ["Ca", 0.9925, 0.8303, 0.9314], ["O", 0.1718, 0.8342, 0.9636], ["O", 0.7117, 0.9487, 0.8549], ["Sc", 0.4921, 0.9222, 0.7064], ["Sc", 0.1509, 0.1799, 0.8173], ["O", 0.3434, 0.6599, 0.964], ["Sc", 0.3318, 0.6959, 0.8827], ["O", 0.6433, 0.3205, 0.967], ["Sc", 0.504, 0.6588, 0.9408], ["Sc", 0.9184, 0.0782, 0.873], ["O", 0.7632, 0.1218, 0.9039], ["Sc", 0.2098, 0.3744, 0.8817], ["O", 0.4921, 0.993, 0.6223], ["O", 0.325, 0.4058, 0.7052], ["O", 0.1387, 0.035, 0.7873], ["Ca", 0.4022, 0.4089, 0.6537], ["O", 0.9881, 0.4962, 0.6223], ["O", 0.9953, 0.9954, 0.623], ["O", 0.4536, 0.6978, 0.7891], ["Sc", 0.6811, 0.2012, 0.9351], ["Ca", 0.3708, 0.1538, 0.8799], ["Ca", 0.1802, 0.1507, 0.7057], ["O", 0.4992, 0.1008, 0.9112], ["O", 0.5713, 0.1672, 0.8492], ["Ca", 0.9476, 0.4169, 0.7117], ["O", 0.5151, 0.016, 0.9649], ["O", 0.8333, 0.1899, 0.9644], ["O", 0.3735, 0.879, 0.8648], ["Sc", 0.4957, 0.2163, 0.8152], ["O", 0.7784, 0.4385, 0.7399], ["O", 0.7963, 0.3255, 0.6739], ["Ca", 0.5888, 0.3044, 0.7091], ["O", 0.3443, 0.917, 0.7328], ["Sc", 0.3267, 0.0071, 0.6497], ["O", 0.9906, 0.1888, 0.6955], ["Ca", 0.6375, 0.6509, 0.6985], ["O", 0.9884, 0.9834, 0.8397], ["O", 0.2027, 0.0192, 0.9157], ["O", 0.105, 0.9293, 0.7317], ["Sc", 0.151, 0.8076, 0.7057], ["Ca", 0.1434, 0.4805, 0.8203], ["Sc", 0.3424, 0.0047, 0.9423], ["O", 0.1389, 0.6242, 0.7235], ["O", 0.1642, 0.8345, 0.6227], ["Ca", 0.0118, 0.3813, 0.9324], ["O", 0.3401, 0.2353, 0.8362], ["Ca", 0.0902, 0.8401, 0.8171], ["O", 0.3256, 0.5574, 0.8535], ["Sc", 0.9703, 0.8461, 0.6522], ["O", 0.1812, 0.5239, 0.9028], ["O", 0.6601, 0.8216, 0.9645], ["Sc", 0.7991, 0.4959, 0.6519], ["Sc", 0.5025, 0.8051, 0.6451], ["O", 0.6659, 0.6715, 0.8447], ["O", 0.5658, 0.4067, 0.7925], ["O", 0.99, 0.6706, 0.6716], ["Sc", 0.6887, 0.4933, 0.9402], ["O", 0.5166, 0.7752, 0.9041], ["O", 0.2009, 0.3472, 0.6226], ["Sc", 0.1476, 0.65, 0.6476], ["O", 0.0072, 0.0057, 0.9629], ["O", 0.6447, 0.6163, 0.9153], ["Ca", 0.4648, 0.5163, 0.8214], ["O", 0.6827, 0.9668, 0.7278], ["Sc", 0.2982, 0.5757, 0.6983], ["Ca", 0.8244, 0.0068, 0.9371], ["O", 0.5135, 0.5007, 0.9653], ["O", 0.6395, 0.9778, 0.6709], ["O", 0.0494, 0.209, 0.9082], ["O", 0.6264, 0.4691, 0.6737], ["O", 0.489, 0.1127, 0.6782], ["O", 0.3212, 0.6729, 0.6207], ["Sc", 0.7432, 0.5446, 0.7705], ["O", 0.6682, 0.3307, 0.6223], ["O", 0.4046, 0.0314, 0.7937], ["O", 0.4636, 0.6371, 0.6688]]}, "definitions": "The barrier for holes is the channel's valence edge less the insulator's, and that for electrons is the insulator's conduction edge less the channel's. By our own rule, the glass's valence edge passes over one filled level for every 20 anions, which in oxides usually puts it 0.2 to 0.7 eV under the highest, and with nitrogen can put it further. Its conduction edge passes over up to as many empty levels that are spread over fewer than ten atoms.", "notes_on_the_results": {"known_limit": "Against 12 measured cases on GaN and SiC, ten of this method's conduction edges were within about 0.8 eV, as often high as low. MgO's was about 3 eV too low, and that of an oxide of Al and Ti 1.5 eV too high. So a change in the barrier for electrons between insulators was no better than predicting none. "}, "run_times": ["r²SCAN and HSE06 on the channel's crystal (8 atoms): 8 s on 16 vCPUs (Intel Xeon).", "melt, quench and vibrations of the glass with PET-MAD, 6 runs (108 atoms): 1,747 to 2,456 s each on 4 vCPUs (AMD EPYC).", "r²SCAN relaxation of the glass in the DFT code, 6 runs (108 atoms): 150 to 743 s each on 16 vCPUs (AMD EPYC, Intel Xeon).", "levels of the glass in the DFT code, once with HSE06 and twice with dielectric-dependent PBE0, 6 runs (108 atoms): 341 to 473 s each on 16 vCPUs (AMD EPYC, Intel Xeon).", "melt and quench of the insulator on the channel with PET-MAD, 10 runs (279 atoms): 805 to 2,289 s each on 16 vCPUs (AMD EPYC, Intel Xeon).", "r²SCAN relaxation of the stack in the DFT code, 10 runs (375 atoms): 198 to 532 s each on 16 vCPUs (AMD EPYC, Intel Xeon)."]}